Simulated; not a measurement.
{"formula": "Cu3SbSe4", "space_group": "I-42m", "property": "relaxed structure and ground state", "method": {"name": "LAK", "program": "VASP 6.6.1", "in_general": "The crystal is relaxed with density functional theory in VASP, a plane-wave PAW code, using LAK, a meta-GGA functional, with spin. DFT starts from a learned potential's guess (PET-MAD or PET-OMat) where that lies near the starting structure, and from the starting structure too where the guess goes far. A few collinear magnetic orders are tried wherever a moment survives, and the relaxation keeps the starting symmetry unless such an order lowers it. All this is at 0 K, for perfectly ordered crystals, without zero-point energy, spin–orbit coupling, a Hubbard U or long-range dispersion forces. VASP gives the energies, forces and stresses, and our own optimiser moves the atoms and the cell, with the stress corrected for the finite cutoff."}, "structure": {"cell": {"a": 5.775, "c": 11.538}, "sites": [["Cu", "2a", 0, 0, 0], ["Cu", "4d", 0, 0.5, 0.25], ["Sb", "2b", 0, 0, 0.5], ["Se", "8i", 0.236, 0.236, 0.1326]], "relaxed_in": "LAK", "starting_structure": "a measured one from the Crystallography Open Database", "before_relaxation": {"space_group": "I-42m", "cell": {"a": 5.661, "c": 11.28}, "sites": [["Cu", "2a", 0, 0, 0], ["Cu", "4d", 0, 0.5, 0.25], ["Sb", "2b", 0, 0, 0.5], ["Se", "8i", 0.2421, 0.2421, 0.1313]]}}, "values": {"volume_Å3_per_atom": 24.05, "density_g_per_cm3": 5.42, "formation_energy_eV_per_atom": -0.273, "band_gap_eV": 0.0, "magnetic_order": "none"}, "measured": ["Measured at an unlisted temperature: a = 5.661 Å and c = 11.280 Å (Zeitschrift für Kristallographie 209, 685, 1994; COD 8104120). The relaxed volume is 6.5% larger. In the measured cell, the relaxed fractional coordinates put every atom within 0.06 Å of its measured place."], "notes_on_the_results": {"notes": ["Relaxed Cu₃SbSe₄: space group I-42m, 8 atoms in the primitive cell, 24.05 Å³ per atom, 5.42 g/cm³", "Neighbours: Cu1 has 4 Se at 2.46 Å [CuSe₄ tetrahedron, angles 103 to 113°]. Cu2 has 4 Se at 2.45 Å [CuSe₄ tetrahedron]. Sb has 4 Se at 2.64 Å [SbSe₄ tetrahedron]. Se has 3 Cu (2 at 2.45 and 1 at 2.46 Å) and 1 Sb at 2.64 Å.", "Formation energy: −0.273 eV per atom, from fcc Cu (space group Fm-3m), rhombohedral Sb (space group R-3m) and trigonal Se (space group P3_121).", "Magnetism: no moments. No lower state came from starting with parallel spins.", "Band gap (LAK): none, as the valence and conduction bands overlap, by at least 0.40 eV. The density of states at the Fermi level, averaged over about 0.1 eV, is 0.24 per eV per atom."]}, "run_times": {"this_calculation": ["VASP, LAK single point, 4 runs (8 atoms): from 2.3 min (147 k-points, light settings) to 4.6 min (147 k-points, spin-polarised, light settings) on 4 vCPUs (AMD EPYC), summing to 14 min.", "The learned potential PET-OMat, finite-difference Hessian to precondition DFT's relaxation (8 atoms): 7 s on 4 vCPUs (Intel Xeon).", "VASP, LAK relaxation (8 atoms, 147 k-points, 4 steps): 2.1 min on 16 vCPUs (AMD EPYC).", "VASP, LAK single point with band energies (8 atoms, 245 k-points, bands at 274 k-points): 7.5 min on 16 vCPUs (AMD EPYC).", "Together these used 3.5 vCPU-hours."]}}